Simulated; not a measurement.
{"formula": "NaTaOCl4", "space_group": "C2", "property": "effective masses", "method": {"name": "r²SCAN+rVV10 without spin–orbit coupling or phonons, as the bare bands' conductivity masses, averaged over each edge's carriers at 300 K", "program": "The DFT code and BoltzTraP2 26.3.1", "known_error": "We have no test on bands as narrow as its holes', whose masses depend strongly on the functional, and whose real carriers often hop as small polarons, while in our tests the electrons' masses of 12 semiconductors were 8% off HSE06's."}, "notes": ["The layers lie in the bc plane.", "A carrier's mass is the harmonic mean over directions.", "The distance to the next band is the least at one k-point, among the states within 0.1 eV of the edge.", "Spin–orbit coupling on its heavy atoms can change the masses markedly.", "Coordinates of k are in the reciprocal axes of the conventional cell.", "The remaining notes are on the crystal's structure and ground state.", "The gap of a halide in r²SCAN+rVV10 is typically 25 to 35% too narrow, by our tests."], "structure": {"cell": {"a": 12.415, "b": 3.842, "c": 6.824, "beta": 106.88}, "sites": [["Na", "2a", 0, 0, 0], ["Ta", "2b", 0, 0.4824, 0.5], ["O", "2b", 0, 0.9986, 0.5], ["Cl", "4c", 0.136, 0.5039, 0.3144], ["Cl", "4c", 0.1427, 0.5049, 0.82]], "relaxed_in": "r²SCAN+rVV10", "starting_structure": "a calculated one, made by putting other elements into a structure from the Materials Project or the Crystallography Open Database and relaxing it with the learned potential PET-OMat"}, "values": {"electron_mass_mₑ": 1.5, "electron_masses_by_direction_mₑ": {"at 2° from c": 0.56, "along b": 6.2, "at 2° from the normal to the bc plane": 11}, "electron_mass_within_layers_mₑ": 1.0, "electron_density_of_states_mass_mₑ": 2.7, "effective_density_of_conduction_states_at_300_K_per_cm3": 1.1e+20, "conduction_bottom_at": "zone-boundary point k = (1, 0, 0)", "distance_to_the_next_conduction_band_eV": 0.15, "hole_mass_mₑ": 3.2, "hole_masses_by_direction_mₑ": {"along c": 1.2, "normal to the bc plane": 11, "along b": 35}, "hole_mass_within_layers_mₑ": 2.3, "hole_density_of_states_mass_mₑ": 12, "effective_density_of_valence_states_at_300_K_per_cm3": 1e+21, "valence_top_at": "zone-boundary point k = (0.5, 0.5, 0)", "distance_to_the_next_valence_band_eV": 0.06}, "ground_state": {"method": "r²SCAN+rVV10", "program": "dft", "energy_above_hull_meV_per_atom": 14, "magnetic_order": "none"}, "run_times": {"this_property": ["r²SCAN+rVV10 single point with band energies, 2 runs (7 atoms, 72 k-points): 11 s (bands at 1 k-point) and 25 s (bands at 109 k-points) on 4 vCPUs (Intel Xeon).", "r²SCAN+rVV10 single point with band energies, 4 runs (7 atoms, 72 k-points): from 6 s (bands at 257 k-points) to 15 s (bands at 320 k-points) on 16 vCPUs, summing to 45 s.", "BoltzTraP2, band interpolation and Boltzmann transport (7 atoms, 8 bands, 623 irreducible k-points): 9 s on 4 vCPUs (AMD EPYC).", "Together these used 15 vCPU-minutes."]}}